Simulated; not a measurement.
{"material": "amorphous Sn₅₄Zn₃₁Zr₈In₇ oxide", "family": "amorphous oxide semiconductors", "design": {"base": "Sn", "second": "In", "second_percent": 7, "third": "Zr", "third_percent": 8, "fourth": "Zn", "fourth_percent": 31}, "nominal_atomic_percent": {"In": 2.64, "O": 62.34, "Sn": 20.34, "Zn": 11.68, "Zr": 3.01}, "method": "The learned potential PET-MAD-S 1.6 cooled 6 melts of about 100 atoms (starting temperature 3100 to 3500 K) at 69 to 78 K/ps, with its pressure corrected to DFT's, to 45% of their starting temperature, and then to 300 K in a few ps. r²SCAN+rVV10 then relaxed each glass's atoms and volume at 0 K. Springs kept the hot anions from pairing. So fast a quench leaves more disorder than a real glass has, and the composition may really crystallise or unmix. VASP then calculated the cells in r²SCAN+rVV10 at one k-point, without spin. A cell counts as relaxed if no force is over 0.15 eV/Å. A learned potential proposes how the ions follow a strain or a field, and directions in which it slides are pinned. That can leave one cell's modulus a fifth too high. The moduli are Voigt's averages, an upper bound. Neighbours are counted within 1.32 times the cation's usual distance to its three nearest anions, and their means are over the cations. The mean bond length averages each kind of bond's median. The formation energy is from the elements' crystals and molecules, whose runs had their own cutoff and k-meshes, with no correction. The electrons' responses are plain r²SCAN's. ε∞ is from our DFT code, by perturbation theory on a 3×3×3 mesh, with the cells as VASP had relaxed them. The ions' part of κ is VASP's, with Born charges from a finite field at one k-point. The spectrum is VASP's, of independent electrons on a 3×3×3 mesh, with the empty bands raised by HSE06's shift. Tauc's line is fitted where α is 30,000 to 200,000 per cm, and no gap is given where it ends well below the cells' lowest transitions. The index is at 633 nm, from our DFT code's ε∞, with that spectrum's dispersion.", "check_against_measurements": {"summary": "Against measurements on dense films and bulk glasses of oxides and oxynitrides, this method's mean error, and its root-mean-square error in a change, were: density 1% low and 5% (45 cases); Young's modulus 18% low and 21% (29 cases); index 1% high and 3% (34 cases); dielectric constant κ 3% low and 37% (76 cases); Tauc gap 13% low and 23% (31 cases, and 1 with no value). Over amorphous materials of all sorts, they were 1% high and 2% for 50 bond lengths, and 1% high and 13% for 53 coordination numbers. No formation energy or thermal conductivity was compared. Those cases had ε∞ from VASP's finite field at one k-point, so the index and κ with our DFT code's ε∞ haven't been compared with measurements.", "properties": {"density": {"bar": "met", "least_change_taken_as_resolved": "12%"}, "Young's modulus": {"bar": "missed, with an error in a change of 21% (23% among films), against a bar of 11% and 64% for predicting no change", "least_change_taken_as_resolved": "26%"}, "refractive index": {"bar": "missed, with an error in a change of 4.1% among films, against a bar of 3.5% and 19% for predicting no change", "least_change_taken_as_resolved": "7%"}, "dielectric constant κ": {"bar": "missed, with an error in a change of 37% (45% among films), against a bar of 15% and 90% for predicting no change", "least_change_taken_as_resolved": "57%"}, "mean bond length": {"bar": "missed, with an error in a change of 2.7% among films, against a bar of 2% and 22% for predicting no change", "least_change_taken_as_resolved": "4%"}, "mean coordination number": {"bar": "missed, with an error in a change of 13% (15% among films), against a bar of 10% and 69% for predicting no change", "least_change_taken_as_resolved": "17%"}}}, "density_g_per_cm3": {"mean": 6.269, "standard_error": 0.054, "cells": 6}, "youngs_modulus_gpa": {"mean": 110.24, "standard_error": 5.453, "cells": 6}, "refractive_index": {"mean": 2.113, "standard_error": 0.013, "cells": 4}, "static_dielectric_constant": {"mean": 16.14, "standard_error": 0.493, "cells": 4}, "mean_coordination": {"mean": 5.429, "standard_error": 0.069, "cells": 6}, "mean_bond_length_angstrom": {"mean": 2.06, "standard_error": 0.004, "cells": 6}, "formation_energy_ev_per_atom": {"mean": -1.874, "standard_error": 0.008, "cells": 6}, "reuss_lower_bound_on_youngs_modulus_gpa": 91.226, "neighbours": {"In": {"O": {"number": 5.688, "median_distance_angstrom": 2.151}}, "O": {"In": {"number": 0.243, "median_distance_angstrom": 2.151}, "Sn": {"number": 1.866, "median_distance_angstrom": 2.062}, "Zn": {"number": 0.874, "median_distance_angstrom": 2.009}, "Zr": {"number": 0.297, "median_distance_angstrom": 2.124}}, "Sn": {"O": {"number": 5.721, "median_distance_angstrom": 2.062}}, "Zn": {"O": {"number": 4.671, "median_distance_angstrom": 2.009}}, "Zr": {"O": {"number": 6.167, "median_distance_angstrom": 2.124}}}, "notes_on_the_results": {"remarks": ["HSE06's highest filled and lowest empty levels at Γ, which may be a defect's, lie 2.38, 2.49, 2.68, 2.32 eV apart in the cells. It puts the six levels on each side of the gap 1.18 eV further apart, on average, than r²SCAN does.", "No Tauc gap is given, since the fitted line ends below the cells' lowest transitions.", "The cells' own indices are 2.102, 2.150, 2.089, 2.111, and those cells' mean density is 6.239 g/cm³."]}, "run_times": ["r²SCAN response to a field in our DFT code, 4 runs (98 to 101 atoms): 27 to 32 s each on one H100."]}